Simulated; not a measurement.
{"formula": "Li4AlOsO6", "space_group": "C2", "property": "Bader charges", "method": {"name": "r²SCAN, with Bader's analysis of the density", "program": "our DFT code", "known_error": "In our tests on over 100 crystals, our DFT code's and VASP's mean charges of an element differed by 0.01 e in the median, and by about 0.3 e at most, in perchlorates, where our DFT code's match a calculation with all the electrons."}, "notes": ["A Bader charge is not an oxidation state: in a salt it's usually smaller, and in an alloy it also counts how the atoms share the space.", "Our own script averages the atoms' charges, and gives any maximum of the density on a bond between two like atoms of a non-metal or metalloid to those atoms.", "The values leave out spin–orbit coupling.", "The remaining notes are on the crystal's structure and ground state.", "A non-collinear magnetic order, of which none was calculated, may be lower.", "With spin–orbit coupling a gap in r²SCAN is usually too narrow, so it needn't be nearer the real one than the gap without.", "The magnetic orders were compared without spin–orbit coupling, which is strong on Os, and can change which is lowest.", "r²SCAN can choose the wrong magnetic order, or give one to a crystal that really has none."], "caution": "The crystal's structure or ground state is in some doubt; see the notes after the results.", "structure": {"cell": {"a": 5.018, "b": 8.679, "c": 5.044, "beta": 109.59}, "sites": [["Li", "2a", 0, 0, 0], ["Li", "2a", 0, 0.3189, 0], ["Li", "2a", 0, 0.6651, 0], ["Li", "2b", 0, 0.1599, 0.5], ["Al", "2b", 0, 0.8273, 0.5], ["Os", "2b", 0, 0.493, 0.5], ["O", "4c", 0.221, 0.6644, 0.7283], ["O", "4c", 0.2406, 0.8356, 0.2751], ["O", "4c", 0.2476, 0.9806, 0.7255]], "relaxed_in": "r²SCAN", "starting_structure": "a calculated one from the Open Quantum Materials Database"}, "values": {"mean_charges_e": {"Li": 0.9, "Al": 2.58, "Os": 2.27, "O": -1.41}, "mean_basin_volumes_Å3": {"Li": 2.9, "Al": 3.2, "Os": 10.6, "O": 13.0}}, "ground_state": {"method": "r²SCAN", "program": "our DFT code", "energy_above_hull_meV_per_atom": 1, "magnetic_order": "antiferromagnetic"}, "notes_on_the_results": {"notes": ["The remaining notes are on the crystal's structure and ground state.", "Without a U, the gap in r²SCAN of a compound with moments on an open d shell can be several times too narrow."]}, "run_times": {"this_property": ["Our DFT code, r²SCAN single point with Bader charges (24 atoms, 256 k-points, spin-polarised): 30 s on 16 vCPUs (AMD EPYC)."]}}